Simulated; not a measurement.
{"formula": "EuRh2", "space_group": "Fd-3m", "property": "electric field gradients and quadrupole couplings", "method": {"name": "r²SCAN", "program": "dft", "known_error": "In our tests on 74 crystals, none a known magnet or with a U, 83 quadrupole couplings lay typically 10% from the measured ones, but small ones can be far off, and in four salts with nearly degenerate d orbitals Fe's Mössbauer splittings were mostly 1.6 to 3 times too large."}, "notes": ["The gradients are for atoms at rest. Vzz is the tensor's principal value of largest size.", "Spin–orbit coupling is left out, which can move the gradients at and beside Eu. In our tests it moved some heavy elements' by next to nothing, and Bi's in Bi₂Se₃ by over half.", "The gradients are those of the magnetic state, whose order, uneven filling of the orbitals or slight distortion can give a site a gradient or an asymmetry that the structure's symmetry forbids. Where it makes a site's atoms differ, the largest is given.", "The remaining notes are on the crystal's structure and ground state.", "r²SCAN puts Eu's filled 4f levels too high, which narrows the gap of a compound of divalent Eu or closes it, and its volume can be 5% too small. It also binds trivalent Eu too weakly, by about 0.6 eV for each Eu atom beyond its usual error, in our test against measurement.", "r²SCAN can give a metal moments that are too large, or that the real one lacks, and can choose the wrong order."], "structure": {"origin_choice": 2, "cell": {"a": 7.591}, "sites": [["Eu", "8a", 0.125, 0.125, 0.125], ["Rh", "16d", 0.5, 0.5, 0.5]], "relaxed_in": "r²SCAN", "starting_structure": "a measured one from the Crystallography Open Database"}, "values": {"sites": {"Eu": {"Vzz_1e21_V_per_m2": 0.0}, "Rh": {"Vzz_1e21_V_per_m2": -5.07, "asymmetry": 0.0, "Vzz_axis": "along ⟨111⟩"}}}, "ground_state": {"method": "r²SCAN", "program": "dft", "energy_above_hull_meV_per_atom": 0, "magnetic_order": "ferromagnetic"}, "notes_on_the_results": {"notes": ["Among the atoms of Rh, Vzz lies along 4 different directions.", "By Löwdin's projections, Rh's d orbitals hold 8.27 electrons, and dxy + dx²−y² − (dxz + dyz)/2 − dz² is +0.23, with z along the axis of Vzz. These counts move charge from anions to cations, so they compare only between sites with like neighbours, and to about 0.03 electron. A positive imbalance makes Vzz more positive, but uneven p orbitals, which aren't counted, often outweigh it."]}, "run_times": {"this_property": ["r²SCAN single point with electric field gradients (6 atoms, 15×15×15 k-mesh, spin-polarised): 22 s on 16 vCPUs (AMD EPYC).", "r²SCAN single point with electric field gradients (6 atoms, 12×12×12 k-mesh, spin-polarised): 43 s on 4 vCPUs (AMD EPYC).", "r²SCAN single point (6 atoms, 1,024 k-points, spin-polarised): 39 s on 4 vCPUs (AMD EPYC).", "Together these used 11 vCPU-minutes."]}}